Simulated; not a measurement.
{"property": "formation energy and charge levels of a defect in a 2D semiconductor or insulator", "host": "monolayer MoTe₂ (2H)", "formula": "MoTe2", "defect": "Mg on a site of Te", "symbol": "Mg_Te", "series": ["Atoms on a site of Te, in monolayer MoTe₂, with what is put in changing", "Monolayers with Mg on the site of an anion, with the host changing"], "method": "Plane-wave PAW DFT in our DFT code, on a free-standing monolayer that repeats only in its plane, with no symmetry and no vibrations. r²SCAN+rVV10 made 70 rough relaxations in a cell of 36 sites at one k-point, from different sites, remade bonds, random moves and net spins, and from the lowest neutral shapes among 120 relaxations in a learned potential. The search had no starts from the learned potential PET-MAD. In 3,051 other cases its starts gave a neutral form over 0.1 eV (4% of a typical gap) below the other first starts' in 1.0%, and such a form of another defect in 2.4%. That test covered only neutral states. r²SCAN+rVV10 relaxed the lowest few at each charge in the main cell of 108 sites at Γ, and HSE06, which has no dispersion here, relaxed the lowest few of those, and each charge's shape at the next. r²SCAN+rVV10 also tried HSE06's lowest. rev-vdW-DF2 relaxed only r²SCAN+rVV10's lowest, or failing that HSE06's. Each of these three functionals has its own lattice, which is held. Forces were brought under 0.025 eV/Å. The charges from −2 to +2 were tried. The screened hybrid is a single point on HSE06's structure. It is r²SCAN with a share of exact exchange that follows the sheet's calculated screening, from 5% at short range to 100% at long range. Spin–orbit coupling is only in the values that name it, which are single points with any moment along the normal. Each listed charge's lowest state in the main cell was tested by our DFT code's search for lower electronic states. A charged cell is corrected to a lone defect by our own form of the dielectric-slab correction (after Komsa and others, Phys. Rev. X 4, 031044), with r²SCAN+rVV10's static polarisabilities and the far atoms' potentials.", "lab_check_and_known_error": "This kind missed its lab check for levels, sites and ionisation energies, and passed it for the type of doping. The levels were measured by tunnelling in Mo and W dichalcogenides on substrates, while these sheets are free, and are themselves uncertain by 0.1 to 0.35 eV. With spin–orbit shifts added, HSE06's one-electron levels missed 21 measured depths by 0.30 eV on average (14% of the gap, against a mark of 10%), mostly by being shallower, and ordered 87% of clearly different pairs rightly. Its charge transition levels missed 12 by 0.29 eV (15%), the screened hybrid's by 0.27 (14%), and both ordered only 55% rightly. HSE06 had the measured type of doping in 24 of 26 cases, and the site, shape or spin in 10 of 14, some of them measured on thicker crystals, and two hosts' ionisation energies missed by 3% on average. Before doubtful measurements were set aside those were 25 of 29, 10 of 15 and, for three hosts, 6%. No formation energy was checked against a measurement. In r²SCAN+rVV10, and mostly in Mo and W dichalcogenides, a cell about twice as large moved formation energies and levels by 0.02 eV on average (under 1% of the mean energy or gap), though a shallow carrier's can move by 0.2. In that functional VASP repeated 49 formation energies to 0.02 eV on average (0.7% of their mean size), and 99 levels to under 0.01 eV (0.3% of the gap). In 59 cases from across this kind, a search with three times the starts found an HSE06 state that was over 0.1 eV lower (4% of a typical gap) at 10 of 195 charges, by up to 0.85 eV, though at none in a Mo or W dichalcogenide.", "definitions": "A defect counts as named while its guests stay near their sites and no other atom leaves its own by most of a bond. Other defects of the same atoms, such as swaps, weren't searched in full. Charge transition levels are thermodynamic, between the lowest shapes and spins found at each charge, and include the weakly screened energy of charging a sheet in vacuum. Of the band gaps, only the screened hybrid's and G₀W₀'s have that energy too, so a level just beyond another method's edge (a negative depth) can be inside a free sheet's gap. The screened hybrid's depths can be a few tenths of an eV too large, as its gap is mostly wider than G₀W₀'s and lacks spin–orbit coupling. A substrate or a dielectric would narrow the gap, and make donors and acceptors shallower. A carrier spreads over the cell if its mean weight on the outer half of the atoms is over 60% of that on all. A charge that is only such a carrier isn't counted, and a method that doesn't hold a charge has no value for its levels. A defect that is positive at mid-gap acts as a donor, and one that is negative as an acceptor, while a neutral one may still be a deep trap. There two charges are given where a level lies within 0.1 eV, and a neutral defect's spread carrier counts as given up. The screening length is 2π times the in-plane polarisability. One-electron levels are Kohn–Sham eigenvalues above that method's valence band, aligned by the far atoms with no charge correction. They're among the ten bands on either side of the last filled one, less those that spread over the cell. Without spin or spin–orbit coupling each holds two electrons. HSE06's solid reservoirs have r²SCAN+rVV10's cells, which are scaled to its own minimum unless they hold layers, chains or molecules. In a limit that is rich in one of the host's elements, the monolayer sets the other's, and no further compound is considered. A method in which the monolayer is unstable against its elements has no such limits. Heights count from the bent sheet, and nearest atoms are in Å from the defect's middle, with z along the normal. Moments are Hirshfeld's. A small v is a vacancy.", "notes": ["In HSE06 the level to the charge +2 lies well inside the valence band, and isn't listed.", "In HSE06 the charge +1 is stable over less than 0.15 eV, which is within the method's error."], "host_values": {"lattice_constants_Å": {"HSE06": [3.512], "r²SCAN+rVV10": [3.54], "rev-vdW-DF2": [3.538]}, "bonds_in_HSE06_Å": {"Mo–Te": [2.7]}, "band_gap_eV": {"HSE06": 1.57, "screened hybrid": 1.9, "r²SCAN+rVV10": 1.17, "rev-vdW-DF2": 1.11, "r²SCAN+rVV10 with spin–orbit coupling": 1.04, "G₀W₀ from r²SCAN, on HSE06's structure": 1.67}, "valence_band_from_the_vacuum_eV": {"HSE06": -5.22, "screened hybrid": -5.4, "r²SCAN+rVV10": -5.08, "rev-vdW-DF2": -5.08, "r²SCAN+rVV10 with spin–orbit coupling": -4.95}, "static_screening_length_in_r²SCAN+rVV10_Å": 67.6, "carriers_trapped_by_the_perfect_sheet": {"about": "In the same cells and methods, the sheet with no defect was searched for a pair of holes or of electrons that traps itself, from joined atoms and broken bonds, and in HSE06 for a single carrier, from a few distortions. A positive depth means that they are lower trapped than in the band, and a negative one that the state is metastable. No barrier to trapping was calculated, and none of this was checked against a measurement.", "states": [{"carriers": "an electron", "structure_in_HSE06": "No bond is made or broken. The largest moment is 0.78 μB, on Mo.", "transition": "(0/-1)", "below_the_conduction_band_eV": {"HSE06": -0.06, "screened hybrid": 0.02}}, {"carriers": "two electrons", "structure_in_HSE06": "No bond is made or broken. The largest moment is 0.80 μB, on Mo.", "transition": "(0/-2)", "below_the_conduction_band_eV": {"HSE06": -0.33, "screened hybrid": -0.24}}]}, "formation_energy_eV_per_formula_unit": {"HSE06": -1.0, "r²SCAN+rVV10": -0.66, "rev-vdW-DF2": -0.53}}, "formation_energy_when_neutral_eV": {"from hcp Mg and solid Te (P3_121)": {"HSE06": 1.95, "r²SCAN+rVV10": 2.07, "rev-vdW-DF2": 2.03}, "on the two limits": "They are lower bounds, since a guest's own compounds with the host's elements may form first, which can raise them by several eV.", "Mo-rich, with Mg from hcp Mg": {"HSE06": 1.45, "r²SCAN+rVV10": 1.74, "rev-vdW-DF2": 1.76}, "Te-rich, with Mg from hcp Mg": {"HSE06": 1.95, "r²SCAN+rVV10": 2.07, "rev-vdW-DF2": 2.03}}, "charge_with_the_Fermi_level_at_mid_gap": {"HSE06": "0", "screened hybrid": "0", "r²SCAN+rVV10": "0", "rev-vdW-DF2": "0"}, "charges_stable_within_the_gap": {"HSE06": [1, 0, -1], "screened hybrid": [1, 0, -1]}, "charge_transition_levels": [{"transition": "(+1/0)", "from_the_vacuum_eV": {"HSE06": -5.08, "screened hybrid": -5.02, "r²SCAN+rVV10": -5.06, "rev-vdW-DF2": -4.95, "r²SCAN+rVV10 with spin–orbit coupling": -5.03}, "above_the_valence_band_eV": {"HSE06": 0.14, "screened hybrid": 0.38, "r²SCAN+rVV10": 0.02, "rev-vdW-DF2": 0.13, "r²SCAN+rVV10 with spin–orbit coupling": -0.09}, "below_the_conduction_band_eV": {"HSE06": 1.43, "screened hybrid": 1.52, "r²SCAN+rVV10": 1.15, "rev-vdW-DF2": 0.98, "r²SCAN+rVV10 with spin–orbit coupling": 1.12}}, {"transition": "(0/-1)", "from_the_vacuum_eV": {"HSE06": -3.97, "screened hybrid": -3.96, "r²SCAN+rVV10": -4.04, "rev-vdW-DF2": -4.16, "r²SCAN+rVV10 with spin–orbit coupling": -4.03}, "above_the_valence_band_eV": {"HSE06": 1.24, "screened hybrid": 1.44, "r²SCAN+rVV10": 1.03, "rev-vdW-DF2": 0.92, "r²SCAN+rVV10 with spin–orbit coupling": 0.92}, "below_the_conduction_band_eV": {"HSE06": 0.33, "screened hybrid": 0.46, "r²SCAN+rVV10": 0.14, "rev-vdW-DF2": 0.19, "r²SCAN+rVV10 with spin–orbit coupling": 0.12}}, {"transition": "(-1/-2)", "from_the_vacuum_eV": {"HSE06": -3.32, "screened hybrid": -3.27, "r²SCAN+rVV10": -3.36, "rev-vdW-DF2": -3.46, "r²SCAN+rVV10 with spin–orbit coupling": -3.35}, "above_the_valence_band_eV": {"HSE06": 1.9, "screened hybrid": 2.13, "r²SCAN+rVV10": 1.72, "rev-vdW-DF2": 1.62, "r²SCAN+rVV10 with spin–orbit coupling": 1.59}, "below_the_conduction_band_eV": {"HSE06": -0.33, "screened hybrid": -0.23, "r²SCAN+rVV10": -0.54, "rev-vdW-DF2": -0.52, "r²SCAN+rVV10 with spin–orbit coupling": -0.56}, "notes_on_the_results": {"caution": ["In HSE06 and the screened hybrid the perfect sheet's own level for trapped electrons is deeper than this one or within 0.2 eV of it, so in this step the defect holds them little better, if at all."]}}], "agreement_of_the_methods": "HSE06, r²SCAN+rVV10 and rev-vdW-DF2 agree on the sign of the formation energy from the elements, and span 0.12 eV, or 6% of the largest. HSE06, screened hybrid, r²SCAN+rVV10 and rev-vdW-DF2 agree on its charge at mid-gap. From the vacuum, the 4 functionals' (+1/0) levels span 0.13 eV, or 8% of HSE06's gap. From the vacuum, the 4 functionals' (0/-1) levels span 0.20 eV, or 13% of HSE06's gap. From the vacuum, the 4 functionals' (-1/-2) levels span 0.19 eV, or 12% of HSE06's gap.", "states": [{"charge": 1, "method": "HSE06", "net_spin_μB": 1, "structure": "One Mg lies 0.18 Å outwards and 0.21 Å sideways from a site of Te, with 3 Mo at 2.80 (×2) and 2.92 Å and 2 Te at 3.25 Å.", "largest_moments_μB": ["Mo 0.67", "Mo 0.62", "Mo -0.29", "Mo -0.12", "Mo -0.06", "Mo -0.06"], "Bader_charges_e": ["Mg +1.38"], "one_electron_levels_in_the_gap_eV": {"HSE06": ["0.87: up, empty, 65% on Mo, 27% on Te, 8% on Mg", "0.95: down, empty, 64% on Mo, 28% on Te, 8% on Mg", "1.13: down, empty, 64% on Mo, 29% on Te, 8% on Mg"], "r²SCAN+rVV10 with spin–orbit coupling": ["0.40: empty", "0.49: empty", "0.60: empty"]}, "charge_correction_eV": 0.69, "nearest_atoms": ["Mg 0.00 0.00 1.90", "Mo 1.83 1.08 -0.10", "Mo -1.52 1.17 -0.14", "Mo 0.24 -1.89 -0.15", "Te -1.52 -2.85 1.73", "Te -3.24 0.13 1.73", "Te 3.58 0.10 1.74", "Te 1.86 3.08 1.74", "Te 1.91 -2.87 1.75", "Te -1.54 3.11 1.75", "Te 0.16 0.11 -1.95"]}, {"charge": 0, "method": "HSE06", "net_spin_μB": 2, "structure": "One Mg lies 0.07 Å outwards from a site of Te, with 3 Mo at 2.80 Å.", "largest_moments_μB": ["Mo 0.73", "Mo 0.73", "Mo 0.73", "Mo -0.14", "Mo -0.14", "Mo -0.14", "Mg 0.07"], "Bader_charges_e": ["Mg +1.37"], "one_electron_levels_in_the_gap_eV": {"HSE06": ["0.01 (×2): up, filled, 64% on Mo, 32% on Te", "1.32 (×2): down, empty, 63% on Mo, 28% on Te, 9% on Mg"], "r²SCAN+rVV10 with spin–orbit coupling": ["0.00: filled", "0.82 (×2): empty"]}, "nearest_atoms": ["Mg 0.00 0.00 1.79", "Mo 0.00 -2.02 -0.14", "Mo -1.76 1.03 -0.14", "Mo 1.76 1.03 -0.14", "Te 1.72 -2.96 1.74", "Te -1.73 -2.96 1.74", "Te 3.43 0.01 1.74", "Te -3.44 0.01 1.74", "Te -1.72 2.99 1.74", "Te 1.71 2.99 1.74", "Te 0.00 0.01 -1.90"], "next_states_found": [{"higher_by_eV": {"HSE06": 0.17}, "net_spin_μB": 0, "structure": "One Mg lies 0.07 Å outwards from a site of Te, with 3 Mo at 2.77, 2.81 and 2.83 Å. Its moments are opposed (a broken-symmetry state), so this isn't a true gap between multiplets."}, {"higher_by_eV": {"HSE06": 0.31}, "net_spin_μB": 0, "structure": "One Mg lies 0.09 Å outwards and 0.18 Å sideways from a site of Te, with 3 Mo at 2.73 and 2.82 (×2) Å and 2 Te at 3.31 Å."}]}, {"charge": -1, "method": "HSE06", "net_spin_μB": 1, "structure": "One Mg lies 0.05 Å inwards and 0.10 Å sideways from a site of Te, with 3 Mo at 2.73 and 2.77 (×2) Å.", "largest_moments_μB": ["Mo 0.72", "Mo 0.70", "Mo -0.27", "Mo -0.15", "Mo -0.06", "Mo -0.06", "Mo -0.06"], "Bader_charges_e": ["Mg +1.38"], "one_electron_levels_in_the_gap_eV": {"HSE06": ["0.20: up, filled, 61% on Mo, 34% on Te, 6% on Mg", "0.38: up, filled, 65% on Mo, 27% on Te, 8% on Mg", "0.58: down, filled, 63% on Mo, 27% on Te, 10% on Mg", "1.50: down, empty, 65% on Mo, 27% on Te, 8% on Mg"], "r²SCAN+rVV10 with spin–orbit coupling": ["0.21: filled", "0.34: filled", "0.47: filled", "0.98: empty"]}, "charge_correction_eV": 0.61, "nearest_atoms": ["Mg 0.00 0.00 1.68", "Mo 0.01 -2.03 -0.14", "Mo -1.73 1.19 -0.13", "Mo 1.74 1.19 -0.13", "Te -1.72 -2.91 1.75", "Te 1.73 -2.91 1.75", "Te 3.41 0.10 1.72", "Te -3.40 0.10 1.73", "Te 1.69 3.12 1.75", "Te -1.69 3.12 1.75", "Te 0.00 0.08 -1.85"]}, {"charge": -2, "method": "HSE06", "net_spin_μB": 0, "structure": "One Mg lies 0.23 Å inwards from a site of Te, with 3 Mo at 2.72 Å and 1 Te at 3.24 Å.", "Bader_charges_e": ["Mg +1.40"], "one_electron_levels_in_the_gap_eV": {"HSE06": ["0.15 (×2): filled, 74% on Mo, 26% on Te", "0.61 (×2): filled, 66% on Mo, 25% on Te, 9% on Mg"], "r²SCAN+rVV10 with spin–orbit coupling": ["0.59 (×4): filled"]}, "charge_correction_eV": 2.55, "nearest_atoms": ["Mg 0.00 0.00 1.51", "Mo 1.89 1.09 -0.13", "Mo 0.00 -2.18 -0.13", "Mo -1.89 1.09 -0.13", "Te 0.00 0.00 -1.73", "Te -1.73 3.00 1.75", "Te 3.46 -0.01 1.75", "Te 1.73 3.00 1.75", "Te -3.46 -0.01 1.75", "Te 1.74 -2.99 1.75", "Te -1.74 -2.99 1.75"]}], "lowest_neutral_shapes_of_the_search": [{"method": "r²SCAN+rVV10, roughly, in the small cell", "above_the_lowest_eV": 0.0, "net_spin_μB": 2, "structure": "One Mg lies 0.08 Å outwards and 0.07 Å sideways from a site of Te, with 3 Mo at 2.79, 2.81 and 2.84 Å."}, {"method": "r²SCAN+rVV10, roughly, in the small cell", "above_the_lowest_eV": 0.21, "net_spin_μB": 0, "structure": "One Mg lies 0.07 Å outwards and 0.23 Å sideways from a site of Te, with 3 Mo at 2.73, 2.81 and 2.86 Å and 2 Te at 3.26 and 3.32 Å."}, {"method": "r²SCAN+rVV10, roughly, in the small cell", "above_the_lowest_eV": 1.64, "net_spin_μB": 0, "structure": "One Mo lies 0.05 Å from the sheet's middle plane, in a hollow, with 2 Mo at 2.62 Å, 6 Te at 2.69 (×2), 2.72 (×2), 2.85 and 2.88 Å and 1 Mg at 3.01 Å. One Mg lies 0.72 Å inwards and 0.88 Å sideways from a site of Te, with 3 Te at 2.82, 2.93 and 2.95 Å and 3 Mo at 2.91, 2.95 and 3.01 Å. A site of Mo is empty, and around it Te–Te is 3.57, 3.59, 3.62, 3.64, 3.76 and 3.88 Å, against 3.54 and 3.59 Å in the perfect sheet. Those two sites are 2.72 Å apart. Of the host's atoms, these have drawn together: Mo–Mo from 3.54 to 3.18 Å (×2)."}], "run_times": ["r²SCAN+rVV10 single point in our DFT code (36 atoms): 14 s on 4 vCPUs (AMD EPYC).", "r²SCAN+rVV10 rough relaxations of the search, up to eight in turn, in our DFT code, 16 runs (36 atoms): 59 to 1,048 s each on 4 vCPUs (AMD EPYC 9755).", "relaxations with a learned potential, and not DFT (36 atoms): 9 s on one shared H100.", "r²SCAN+rVV10 single point in our DFT code, 7 runs (108 atoms): 43 to 212 s each on 16 vCPUs (AMD EPYC, AMD EPYC 9755).", "r²SCAN+rVV10 relaxation in our DFT code, 9 runs (108 atoms): 152 to 693 s each on 16 vCPUs (AMD EPYC 9755).", "HSE06 single point in our DFT code (108 atoms): 14 s on one H100.", "HSE06 relaxation in our DFT code, 14 runs (108 atoms): 13 to 32 s each on one H100.", "HSE06 search for a lower electronic state in our DFT code, 5 runs (108 atoms): 58 to 108 s each on one H100.", "r²SCAN+rVV10 search for a lower electronic state in our DFT code, 6 runs (108 atoms): 600 to 1,993 s each on 16 vCPUs (AMD EPYC 9755, Intel Xeon 6975P-C).", "screened hybrid single point in our DFT code (108 atoms): 31 s on one H200.", "screened hybrid single point with a search for a lower electronic state in our DFT code, 5 runs (108 atoms): 57 to 160 s each on one H100.", "rev-vdW-DF2 single point in our DFT code (108 atoms): 26 s on 16 vCPUs (AMD EPYC).", "rev-vdW-DF2 relaxation with a search for a lower electronic state in our DFT code, 5 runs (108 atoms): 138 to 490 s each on 16 vCPUs (AMD EPYC 9755, Intel Xeon 6975P-C).", "r²SCAN+rVV10 spin–orbit single point in our DFT code (108 atoms): 15 s on one H200.", "r²SCAN+rVV10 spin–orbit single point with a search for a lower electronic state in our DFT code, 5 runs (108 atoms): 27 to 62 s each on one H100."]}